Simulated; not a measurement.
{"formula": "PdPtAgBi", "space_group": "F-43m", "property": "band gap", "method": {"name": "HSE06, without phonons or spin–orbit coupling, but for the values that name the coupling", "program": "dft", "known_error": "In our tests HSE06 closed several narrow gaps, of up to 0.3 eV, and an optical one of 0.75 eV. A zero can also be false where the real crystal has a lower symmetry."}, "values": {"band_gap_eV": 0.0, "band_gap_with_spin_orbit_eV": 0.0}, "structure": {"cell": {"a": 6.643}, "sites": [["Pd", "4a", 0, 0, 0], ["Pt", "4b", 0.5, 0.5, 0.5], ["Ag", "4c", 0.25, 0.25, 0.25], ["Bi", "4d", 0.75, 0.75, 0.75]], "relaxed_in": "r²SCAN", "starting_structure": "a calculated one from the Alexandria database"}, "ground_state": {"method": "r²SCAN", "program": "dft", "energy_above_hull_meV_per_atom": 86, "band_gap_eV": 0.0, "band_gap_with_spin_orbit_eV": 0.0, "magnetic_order": "none"}, "notes_on_the_results": {"notes": ["When HSE06 is made self-consistent with spin–orbit coupling, there is still no gap."]}, "run_times": {"this_property": ["HSE06 single point with band energies (4 atoms, 6×6×6 k-mesh, bands at 5 k-points): 9 s on 16 vCPUs (AMD EPYC).", "r²SCAN+SOC single point with band energies (4 atoms, 7×7×7 k-mesh, with a search for the band edges over many further k-points): 9 s on 4 vCPUs (Intel Xeon).", "HSE06+SOC single point with band energies (4 atoms, 6×6×6 k-mesh, bands at 2 k-points): 2.5 min on 16 vCPUs (Intel Xeon).", "Together these used 42 vCPU-minutes."]}}